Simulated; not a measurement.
{"formula": "Rb4AuO4", "space_group": "I4/m", "property": "a calculation that gave no result", "of": {"calculation": "magnetocrystalline anisotropy", "settings": {"functional": "r2SCAN", "self-consistent": false}}, "method": {"name": "magnetocrystalline anisotropy, for the crystal as relaxed in r²SCAN", "program": "dft"}, "notes": ["The remaining notes are on the crystal's structure and ground state.", "The ground state's two gaps alone don't show whether spin–orbit coupling has inverted the bands.", "r²SCAN can choose the wrong magnetic order, or give one to a crystal that really has none."], "caution": "The crystal's structure or ground state is in some doubt; see the notes after the results.", "structure": {"cell": {"a": 8.155, "c": 5.706}, "sites": [["Rb", "8h", 0.204, 0.4047, 0], ["Au", "2a", 0, 0, 0], ["O", "8h", 0.0741, 0.7681, 0]], "relaxed_in": "r²SCAN", "starting_structure": "a calculated one from the Alexandria database"}, "ground_state": {"method": "r²SCAN", "program": "dft", "energy_above_hull_meV_per_atom": 54, "magnetic_order": "ferromagnetic", "kind_of_order_is_decided_in_this_method": false}, "notes_on_the_results": {"notes": ["The anisotropy is not settled, since spin–orbit coupling cants the spins or mixes the levels too strongly for second variation to hold. Second variation gives K = 0.365 MJ/m³, which isn't given as a value. Spin–orbit coupling is added to the collinear state by second variation. In r²SCAN the spin moments within atomic spheres are Au 0.24, O 0.16 μB. The net spin moment gives μ₀M = 0.06 T. Without spin–orbit coupling, and on a rough k-mesh, the gap is about 0.1 eV. The finest k-mesh has 1,000 points, with 111 empty bands and a smearing of 0.05 eV.", "The remaining notes are on the crystal's structure and ground state.", "The magnetic order is undecided, since the lowest states are too close to rank with confidence.", "The gap depends on the order: in r²SCAN and on the same k-points, another state, with opposed spins and no net moment, has a gap that is 0.11 eV wider.", "In r²SCAN, a gap as narrow as this crystal's is often half the real one, or less."]}, "run_times": {"this_calculation": ["r²SCAN single point with force-theorem magnetic anisotropy (9 atoms, 5×5×5 k-mesh, spin-polarised): 47 s on 4 vCPUs (Intel Xeon).", "r²SCAN single point with force-theorem magnetic anisotropy (9 atoms, 5×5×5 k-mesh, 10×10×10 k-mesh for the non-self-consistent bands, spin-polarised): 55 s on 16 vCPUs (Intel Xeon).", "pymatgen, Ewald sums of magnetic dipoles: 1 s on 4 vCPUs (AMD EPYC).", "Together these used 18 vCPU-minutes."]}}